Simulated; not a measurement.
{"formula": "C20H14N4O4", "space_group": "P-1", "property": "relaxed structure and formation energy", "method": {"name": "r²SCAN+rVV10", "program": "dft", "known_error": "On molecular and organic crystals with hydrogen in our tests, none with a Hubbard U, it put 14 formation energies 0.1 eV per atom below their measured enthalpies, and made volumes 5% too small, on average. Its competing phases and elements may have used any of our builds. Put on one zero, their energies agreed within 0.13 meV per atom in nine of ten, but about one magnetic run in fifty ended in another state."}, "notes": ["The hull is built from a list of measured and predicted phases of these elements, in the same method. Most of those were relaxed by a learned potential and then loosely by DFT, which in a few left the potential's cell as it was.", "The formation energy leaves out zero-point energy, which matters with so much hydrogen.", "The cohesive energy is relative to free atoms, and not to free molecules.", "An organic compound can lie far above the hull and still keep, since its bonds change only over high barriers.", "The groups are judged by their atoms' distances, and leave out bonds to metals.", "A label such as C1 counts that element's sites, in the structure's order.", "The formation energy is relative to graphite, H₂ molecules, O₂ molecules and N₂ molecules.", "Our list of phases has no other structure of this formula, so none was compared."], "caution": "Some of these results are doubtful; see the notes after them.", "values": {"formation_energy_eV_per_atom": -0.005, "energy_above_hull_meV_per_atom": 394, "cohesive_energy_eV_per_atom": 5.18, "band_gap_eV": 1.54, "gap_is_direct": false, "least_direct_gap_eV": 1.69, "density_g_per_cm3": 1.51, "volume_Å3_per_atom": 9.79, "magnetic_order": "none", "covalent_groups_of_non_metals_per_formula_unit": {"C20H14N4O4": 1}, "dimensions_of_bonding": 0, "is_polar": false, "nearest_neighbours_Å": {"C–H": 1.08, "O–N": 1.23, "C–N": 1.28, "C–C": 1.38}, "neighbours": {"C1 and C9": "1 N at 1.39 to 1.46 Å and 2 C at 1.39 to 1.40 Å", "C2, C4, C5, C7, C8 and C10": "1 H at 1.08 to 1.09 Å and 2 C at 1.38 to 1.40 Å (C–C–C 118 to 121°)", "C3": "1 H at 1.10 Å, 1 N at 1.28 Å and 1 C at 1.46 Å (N–C–C 122°)", "C6": "3 C (2 at 1.40 and 1 at 1.46 Å)", "H1, H2, H3, H4, H5, H6 and H7": "1 C at 1.08 to 1.10 Å", "O1 and O2": "1 N at 1.23 Å", "N1": "2 C at 1.28 and 1.39 Å (119° apart)", "N2": "2 O at 1.23 Å (124° apart) and 1 C at 1.46 Å"}, "lowest_mixture_of_other_formulas": [{"formula": "C", "share_of_atoms": 0.441}, {"formula": "NH4CH2O2N", "space_group": "Ibam", "share_of_atoms": 0.393, "formation_energy_eV_per_atom": -0.731, "structure_is_from": "the Materials Project"}, {"formula": "NH3·H2O", "space_group": "Pbca", "share_of_atoms": 0.167, "formation_energy_eV_per_atom": -0.675}], "energy_above_that_mixture_meV_per_atom": 394}, "measured": ["Measured at 173 K: a = 6.936 Å, b = 7.304 Å, c = 8.877 Å, α = 73.29°, β = 82.71° and γ = 88.07° (Collas et al., Acta Crystallographica C, 2011; COD 2018051). The relaxed volume is 3.8% smaller. In the measured cell, the relaxed fractional coordinates put every atom but H within 0.06 Å of its measured place, and every H within 0.21 Å. A measured place of H is often rough, above all where it was found with X-rays, which hardly see H and put it too near the atom that it is bonded to.", "Measured: volume 10.40 Å³/atom (90 K, diffraction).", "Measured: volume 10.17 Å³/atom (173 K, diffraction)."], "structure": {"cell": {"a": 6.827, "b": 7.191, "c": 8.811, "alpha": 73.18, "beta": 83.56, "gamma": 90.08}, "sites": [["C", "2i", 0.0297, 0.4008, 0.3842], ["C", "2i", 0.1434, 0.4983, 0.6009], ["C", "2i", 0.1404, 0.1475, 0.2898], ["C", "2i", 0.1739, 0.4014, 0.486], ["C", "2i", 0.1896, 0.1622, 0.0021], ["C", "2i", 0.1919, 0.0576, 0.1632], ["C", "2i", 0.2454, 0.0742, 0.8849], ["C", "2i", 0.2485, 0.864, 0.2045], ["C", "2i", 0.302, 0.8818, 0.9295], ["C", "2i", 0.3024, 0.7735, 0.088], ["H", "2i", 0.1466, 0.3124, 0.9714], ["H", "2i", 0.1767, 0.0667, 0.409], ["H", "2i", 0.2551, 0.5026, 0.6783], ["H", "2i", 0.2475, 0.1512, 0.7598], ["H", "2i", 0.2512, 0.7852, 0.3294], ["H", "2i", 0.3118, 0.3301, 0.4704], ["H", "2i", 0.3477, 0.6245, 0.1172], ["O", "2i", 0.3805, 0.894, 0.6645], ["O", "2i", 0.4198, 0.6238, 0.8451], ["N", "2i", 0.0571, 0.3114, 0.2633], ["N", "2i", 0.3707, 0.7938, 0.8044]], "relaxed_in": "r²SCAN+rVV10", "before_relaxation": {"source": "a measured one from the Crystallography Open Database", "space_group": "P-1", "cell": {"a": 6.936, "b": 7.304, "c": 8.877, "alpha": 73.29, "beta": 82.71, "gamma": 88.07}, "sites": [["C", "2i", 0.0322, 0.4033, 0.3844], ["C", "2i", 0.1413, 0.4993, 0.5979], ["C", "2i", 0.1418, 0.1508, 0.289], ["C", "2i", 0.1744, 0.4046, 0.4822], ["C", "2i", 0.1905, 0.1598, 0.0035], ["C", "2i", 0.193, 0.0579, 0.1629], ["C", "2i", 0.2451, 0.0719, 0.8869], ["C", "2i", 0.2484, 0.866, 0.2029], ["C", "2i", 0.3006, 0.8814, 0.931], ["C", "2i", 0.3016, 0.7756, 0.0869], ["H", "2i", 0.1518, 0.2871, 0.9763], ["H", "2i", 0.1684, 0.0885, 0.3913], ["H", "2i", 0.2356, 0.4977, 0.664], ["H", "2i", 0.2448, 0.1388, 0.7806], ["H", "2i", 0.2495, 0.7981, 0.3089], ["H", "2i", 0.2916, 0.3418, 0.4697], ["H", "2i", 0.3369, 0.6473, 0.1132], ["O", "2i", 0.3741, 0.8891, 0.6665], ["O", "2i", 0.414, 0.6224, 0.8447], ["N", "2i", 0.0621, 0.3144, 0.2612], ["N", "2i", 0.3662, 0.7916, 0.8049]]}}, "notes_on_the_results": {"notes": ["DFT reaches this structure both by itself and after a learned potential has taken the relaxation's first steps. No distortion of lower symmetry was looked for, except any that an order of spins or orbitals brings, so the crystal may be unstable against one.", "The strongest bonds, judged by their lengths, form separate C₂₀H₁₄O₄N₄ groups, and the shortest contact between those is H–O at 2.30 Å. Between atoms other than H it is O–O at 3.11 Å.", "No moments survive from a start with parallel spins.", "The band gap is indirect, from a point near k = (0.2, −0.09, 0.33) to the zone-boundary point k = (0.5, 0.5, 0.5). The least direct gap lies at a point near k = (−0.24, 0.46, 0.47). Here k is in the reciprocal axes of the conventional cell.", "In our tests on crystals of molecules, so narrow a gap in r²SCAN+rVV10 was typically 25 to 40% narrower than HSE06's, which may itself be too narrow."]}, "run_times": {"relaxation_and_ground_state": ["The learned potential PET-MAD, first guess at the structure, which DFT may not use (42 atoms): 26 s on 4 vCPUs (AMD EPYC).", "r²SCAN+rVV10 single point, 2 runs (42 atoms, 24 k-points, spin-polarised): 9 to 10 s each on 16 vCPUs (AMD EPYC).", "r²SCAN+rVV10 relaxation, 5 runs (42 atoms): from 7 s (24 k-points, 2 steps) to 21 s (24 k-points, 16 steps) on 16 vCPUs (AMD EPYC), summing to 68 s.", "r²SCAN+rVV10 single point with band energies, 3 runs (42 atoms, 24 k-points): from 11 s (bands at 74 k-points) to 22 s (bands at 105 k-points) on 16 vCPUs (AMD EPYC), summing to 47 s.", "Together these used 37 vCPU-minutes."]}}